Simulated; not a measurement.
{"formula": "SiO2", "space_group": "I-42d", "property": "point defect", "of": {"defect": "O vacancy"}, "method": {"name": "HSE06 supercell at one k-point, with the atoms held where r²SCAN left them after a search in PBEsol, and corrected for its size", "program": "VASP 6.6.1, with our DFT code for the band gap and the permittivities, and pydefect 0.10.1 for the correction", "known_error": "Seven anion vacancies' levels were 0.5 eV from measured ones on average."}, "notes": ["Charges from +2 to 0 were calculated, in a supercell of 48 atoms whose images lie 9.9 Å apart. There, at one mean-value k-point, away from Γ, VASP relaxed seven defect structures with PBEsol, and then, with r²SCAN, the best at each charge that the defect held. A relaxation stops, often at its first step in the second functional, once it is predicted to gain under 4 meV more in the first or 8 meV in the second, and that gain is counted. One that runs out of steps may have up to 50 meV left. The size correction (after Kumagai and Oba) uses a static permittivity of 3.7 to 3.9 by axis.", "The remaining notes are on the crystal's structure and ground state.", "A real form can lie above another if it is made at high pressure or temperature. DFT can also misrank two forms, as r²SCAN puts rutile above anatase, and hcp Co above bcc.", "The gap in r²SCAN is typically 20 to 30% too narrow, by our tests."], "caution": "Some of these results are doubtful; see the notes after them.", "values": {"host_band_gap_eV": 7.71, "stable_charges": null, "transition_levels": [{"charges": "+2/0", "above_valence_band_eV": null, "below_conduction_band_eV": null}]}, "structure": {"cell": {"a": 4.951, "c": 7.315}, "sites": [["Si", "4a", 0, 0, 0], ["O", "8d", 0.0972, 0.25, 0.125]], "relaxed_in": "r²SCAN", "starting_structure": "a calculated one from the Materials Project"}, "ground_state": {"method": "r²SCAN", "program": "our DFT code", "energy_above_hull_meV_per_atom": 6, "magnetic_order": "none"}, "notes_on_the_results": {"notes": ["VASP then ran HSE06 on three of the defect's structures and on the perfect cell, with the atoms held. Those are the states that were stable in r²SCAN or might become so, and the hybrid hasn't tested any other charge. The valence-band top is the perfect cell's highest level, moved by r²SCAN's step from its k-point to the true top, and the gap of 7.7 eV is HSE06's by our DFT code.", "The study in r²SCAN has these doubts. At a charge of +2, but for the move of the valence-band top to HSE06's, holes are bound hardly more deeply than in the perfect crystal, if at all, and may lie on the host. So that charge isn't counted. Whether a charge more positive than 0 is stable isn't known, since that turns on an energy that this method can't give. The hybrid ran only on its structures, so a level beside a charge of +2 isn't settled here either.", "As the Fermi level rises through the gap, the defect's charge seems to go from +2 to 0. (+2/0) isn't settled, and came out 1.60 eV above the valence-band top and 6.10 eV below the conduction-band bottom. It takes more than one electron at once (negative U), and there the charge +1 lies 0.20 eV higher. No negative state was found to be stable in the gap.", "Counting from the valence-band top, the study from r²SCAN's energies, in the same gap, has (+2/0) at 1.61 eV. Not all of that study's levels are settled.", "At a charge of +2, its 2 nearest Si (at first 1.61 Å away) move about 0.6 Å outwards. At a charge of 0, its 2 nearest Si (at first 1.61 Å away) move about 0.2 Å inwards.", "No run was made at a negative charge, since the search stops where PBEsol shows no level of the defect's own for more electrons, so such a state isn't ruled out.", "HSE06 often makes so wide a gap too narrow, by a few tenths of an eV or, in the widest, by over 2 eV, so levels may lie further from one edge or both than is given, and one just inside the true gap may be missed.", "The remaining notes are on the crystal's structure and ground state.", "The crystal lies 6 meV per atom above another structure of this formula, a measured one (COD 9005017) in space group P3_221."]}, "run_times": {"this_property": ["Our DFT code, r²SCAN single point (6 atoms, 5×5×5 k-mesh): 5 s on 4 vCPUs (AMD EPYC).", "Our DFT code, HSE06 single point (6 atoms, 75 k-points): 6 s on 16 vCPUs (AMD EPYC).", "Our DFT code, r²SCAN single point with band energies (6 atoms, 6×6×6 k-mesh, bands at 4 k-points): 5 s on 4 vCPUs (AMD EPYC).", "Our DFT code, r²SCAN DFPT Γ-point phonons, permittivity and Born charges with their ground state (6 atoms, 5×5×5 k-mesh, further k-points of its own for the field's response): 15 s on 4 vCPUs (AMD EPYC).", "pydefect, finite-size charge corrections, 8 runs: 2 s each on 4 vCPUs, summing to 16 s.", "Its runs, timed or not, include those on the perfect crystal, and the semilocal search for the defect's structures."]}}